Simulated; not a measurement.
{"material": "amorphous Si₅₂B₃₆Sr₁₂ oxide", "family": "silicate glasses and oxynitrides", "design": {"base": "Si", "second": "B", "second_percent": 36, "third": "Sr", "third_percent": 12, "fourth": null, "fourth_percent": 0, "nitrogen": 0}, "nominal_atomic_percent": {"B": 13.33, "O": 62.96, "Si": 19.26, "Sr": 4.44}, "method": "The learned potential PET-MAD-S 1.6 cooled 6 melts of about 100 atoms (starting temperature 4100 to 4500 K) at 110 to 120 K/ps, with its pressure corrected to DFT's, to 45% of their starting temperature, and then to 300 K in a few ps. r²SCAN+rVV10 then relaxed each glass's atoms and volume at 0 K. Springs kept the hot anions from pairing. So fast a quench leaves more disorder than a real glass has, and the composition may really crystallise or unmix. VASP then calculated the cells in r²SCAN+rVV10 at one k-point, without spin. A cell counts as relaxed if no force is over 0.15 eV/Å. A learned potential proposes how the ions follow a strain or a field, and directions in which it slides are pinned. That can leave one cell's modulus a fifth too high. The moduli are Voigt's averages, an upper bound. Neighbours are counted within 1.32 times the cation's usual distance to its three nearest anions, and their means are over the cations. The mean bond length averages each kind of bond's median. The formation energy is from the elements' crystals and molecules, whose runs had their own cutoff and k-meshes, with no correction. The electrons' responses are plain r²SCAN's. The spectrum is of independent electrons on a finer mesh, with the empty bands raised by HSE06's shift. Tauc's line is fitted where α is 30,000 to 200,000 per cm, and no gap is given where it ends well below the cells' lowest transitions. The index is at 633 nm, from ε∞ in a finite field, with that spectrum's dispersion.", "check_against_measurements": {"summary": "Against measurements on dense films and bulk glasses of oxides and oxynitrides, this method's mean error, and its root-mean-square error in a change, were: density 1% low and 5% (45 cases); Young's modulus 18% low and 21% (29 cases); index 1% high and 3% (34 cases); dielectric constant κ 3% low and 37% (76 cases); Tauc gap 13% low and 23% (31 cases, and 1 with no value). Over amorphous materials of all sorts, they were 1% high and 2% for 50 bond lengths, and 1% high and 13% for 53 coordination numbers. No formation energy or thermal conductivity was compared.", "properties": {"density": {"bar": "met", "least_change_taken_as_resolved": "12%"}, "Young's modulus": {"bar": "missed, with an error in a change of 21% (23% among films), against a bar of 11% and 64% for predicting no change", "least_change_taken_as_resolved": "26%"}, "refractive index": {"bar": "missed, with an error in a change of 4.1% among films, against a bar of 3.5% and 19% for predicting no change", "least_change_taken_as_resolved": "7%"}, "dielectric constant κ": {"bar": "missed, with an error in a change of 37% (45% among films), against a bar of 15% and 90% for predicting no change", "least_change_taken_as_resolved": "57%"}, "Tauc gap": {"bar": "missed, with an error in a change of 23%, against a bar of 9% and 39% for predicting no change", "least_change_taken_as_resolved": "26%"}, "mean bond length": {"bar": "missed, with an error in a change of 2.7% among films, against a bar of 2% and 22% for predicting no change", "least_change_taken_as_resolved": "4%"}, "mean coordination number": {"bar": "missed, with an error in a change of 13% (15% among films), against a bar of 10% and 69% for predicting no change", "least_change_taken_as_resolved": "17%"}}}, "density_g_per_cm3": {"mean": 2.471, "standard_error": 0.043, "cells": 6}, "youngs_modulus_gpa": {"mean": 47.658, "standard_error": 4.195, "cells": 6}, "refractive_index": {"mean": 1.514, "standard_error": 0.008, "cells": 4}, "static_dielectric_constant": {"mean": 5.119, "standard_error": 0.129, "cells": 4}, "tauc_gap_ev": {"mean": 7.096, "standard_error": 0.128, "cells": 4}, "mean_coordination": {"mean": 4.009, "standard_error": 0.062, "cells": 6}, "mean_bond_length_angstrom": {"mean": 1.757, "standard_error": 0.019, "cells": 6}, "formation_energy_ev_per_atom": {"mean": -2.864, "standard_error": 0.009, "cells": 6}, "reuss_lower_bound_on_youngs_modulus_gpa": 38.473, "neighbours": {"B": {"O": {"number": 3.062, "median_distance_angstrom": 1.374}}, "O": {"B": {"number": 0.652, "median_distance_angstrom": 1.374}, "Si": {"number": 1.226, "median_distance_angstrom": 1.622}, "Sr": {"number": 0.479, "median_distance_angstrom": 2.624}}, "Si": {"O": {"number": 4.009, "median_distance_angstrom": 1.622}}, "Sr": {"O": {"number": 6.923, "median_distance_angstrom": 2.624}}}, "spectrum": {"note": "Near and below the gap it includes the defect states that so fast a quench leaves.", "photon_energy_ev": [6.1, 6.6, 7.1, 7.6, 8.1, 8.6, 9.1, 9.6, 10.1], "epsilon_2": [0.005, 0.019, 0.046, 0.097, 0.206, 0.382, 0.729, 1.201, 1.642]}, "notes_on_the_results": {"remarks": ["HSE06's highest filled and lowest empty levels at Γ, which may be a defect's, lie 6.11, 6.15, 5.82, 6.43 eV apart in the cells. It puts the six levels on each side of the gap 1.10 eV further apart, on average, than r²SCAN does.", "Tauc's line is fitted to the cells' mean r²SCAN spectrum of independent electrons, raised by that much, where α is 30,000 to 200,000 cm⁻¹. α first reaches 10,000 cm⁻¹ at 7.15 eV and 100,000 cm⁻¹ at 8.70 eV.", "The cells' own indices are 1.509, 1.531, 1.495, 1.523, and those cells' mean density is 2.505 g/cm³."]}, "run_times": ["melt and quench on the learned potential PET-MAD-S 1.6 (with VASP's single points, to correct its pressure), 6 runs (97 to 103 atoms): 4,350 to 5,106 s each on 4 vCPUs (Intel Xeon).", "r²SCAN+rVV10 relaxation in VASP, 6 runs (97 to 103 atoms): 294 to 1,303 s each on 16 vCPUs (AMD EPYC, Intel Xeon).", "r²SCAN response to a field in VASP, 4 runs (97 to 100 atoms): 801 to 1,680 s each on 16 vCPUs (AMD EPYC, Intel Xeon).", "r²SCAN+rVV10 force constants in VASP, 4 runs (97 to 100 atoms): 436 to 774 s each on 16 vCPUs (AMD EPYC, Intel Xeon).", "r²SCAN+rVV10 elastic constants in VASP, 6 runs (97 to 103 atoms): 683 to 1,530 s each on 16 vCPUs (AMD EPYC, Intel Xeon).", "HSE06 levels in VASP, 4 runs (97 to 100 atoms): 129 to 212 s each on 16 vCPUs (AMD EPYC).", "r²SCAN optical spectrum in VASP, 4 runs (97 to 100 atoms): 454 to 881 s each on 16 vCPUs (AMD EPYC, Intel Xeon).", "r²SCAN response to a field in VASP (again, by damped steps, as the Born charges had missed their sum rule), 2 runs (97 atoms): 1,309 to 3,187 s each on 16 vCPUs (AMD EPYC)."]}